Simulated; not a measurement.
{"formula": "Ga2TiO5", "space_group": "C2/c", "property": "Seebeck coefficient against doping and temperature", "of": {"carriers": "holes"}, "method": {"name": "Boltzmann equation at a constant relaxation time, on r²SCAN's bands with spin–orbit coupling", "program": "The DFT code and BoltzTraP2 26.3.1", "known_error": "In our only tests with gaps over 1 eV in r²SCAN, on three oxides and TiCoSb, whose gaps reach 2.2 eV, it fell short of all 14 measured coefficients, typically by a third."}, "notes": ["BoltzTraP2 interpolated the bands from 385 k-points that symmetry leaves distinct, and misses further points near the edges by about 1 meV.", "Each mass is that of one parabolic band with as many holes and the same conductivity or Seebeck coefficient.", "The values without an axis are for grains of all orientations side by side. In so low a symmetry the axes are the conductivity's principal ones, which are found anew at each doping and temperature.", "While one sign of carrier conducts, the coefficient depends on how the relaxation time changes with energy, and not on its length. The second set of values has scattering in proportion to the density of states, which in doped crystals missed measurements by more, nearly always falling short, and sometimes had the wrong sign.", "Doping only moves the Fermi level in the static crystal's bands, which is crude at 10²¹ per cm³. Phonon drag and polarons are left out, and whether the crystal can be so doped or so heated isn't calculated.", "The remaining notes are on the crystal's structure and ground state.", "The gap in r²SCAN is typically 20 to 30% too narrow, by our tests."], "caution": "Some of these results are doubtful; see the notes after them.", "values": {"net_doping_per_cm3": [1e+18, 1e+19, 1e+20, 1e+21], "seebeck_coefficient_microvolt_per_K": {"300 K": [708, 510, 316, 142], "600 K": [798, 600, 403, 210], "900 K": [842, 644, 446, 250]}, "seebeck_coefficient_with_scattering_by_density_of_states_microvolt_per_K": {"300 K": [618, 421, 231, 83], "600 K": [735, 537, 340, 158], "900 K": [792, 594, 396, 204]}, "seebeck_coefficient_by_axis_microvolt_per_K": {"best conducting": {"300 K": [696, 498, 304, 132], "600 K": [789, 590, 393, 202], "900 K": [834, 636, 438, 242]}, "second": {"300 K": [745, 547, 350, 165], "600 K": [815, 616, 418, 221], "900 K": [845, 647, 448, 250]}, "third": {"300 K": [696, 498, 303, 132], "600 K": [804, 605, 408, 221], "900 K": [870, 672, 474, 282]}}, "conductivity_over_relaxation_time_1e18_per_ohm_m_s": {"300 K": [0.014, 0.14, 1.3, 11], "600 K": [0.0096, 0.096, 0.95, 8.8], "900 K": [0.0074, 0.074, 0.74, 7.0]}, "conductivity_over_relaxation_time_by_axis_1e18_per_ohm_m_s": {"best conducting": {"300 K": [0.026, 0.26, 2.5, 20], "600 K": [0.016, 0.16, 1.6, 15], "900 K": [0.012, 0.12, 1.2, 11]}, "second": {"300 K": [0.01, 0.1, 1.0, 10], "600 K": [0.0091, 0.091, 0.91, 8.8], "900 K": [0.0074, 0.074, 0.73, 7.0]}, "third": {"300 K": [0.0048, 0.048, 0.47, 3.7], "600 K": [0.0032, 0.032, 0.32, 2.9], "900 K": [0.0027, 0.027, 0.27, 2.6]}}, "fermi_level_below_the_valence_band_top_eV": {"300 K": [-0.14, -0.09, -0.02, 0.05], "600 K": [-0.36, -0.24, -0.12, 0.01], "900 K": [-0.6, -0.42, -0.24, -0.05]}, "conductivity_mass_in_electron_masses": {"300 K": [2.1, 2.1, 2.1, 2.5], "600 K": [2.9, 2.9, 3.0, 3.2], "900 K": [3.8, 3.8, 3.8, 4.0]}, "seebeck_mass_in_electron_masses": {"300 K": [5.3, 5.3, 5.4, 5.7], "600 K": [5.3, 5.3, 5.3, 5.2], "900 K": [5.0, 5.0, 5.0, 4.9]}, "highest_power_factor_over_relaxation_time_1e10_W_per_m_K2_s": {"300 K": 23, "600 K": 39, "900 K": 44}, "doping_at_that_power_factor_per_cm3": {"300 K": 8e+20, "600 K": 1e+21, "900 K": 1e+21}, "seebeck_coefficient_at_that_power_factor_microvolt_per_K": {"300 K": 155, "600 K": 210, "900 K": 250}, "gap_of_these_bands_eV": 2.82}, "structure": {"cell": {"a": 9.965, "b": 4.98, "c": 6.964, "beta": 110.38}, "sites": [["Ga", "8f", 0.1367, 0.4977, 0.2265], ["Ti", "4a", 0, 0, 0], ["O", "4e", 0, 0.8021, 0.25], ["O", "8f", 0.0855, 0.3348, 0.4497], ["O", "8f", 0.185, 0.1546, 0.1494]], "relaxed_in": "r²SCAN", "starting_structure": "a calculated one from the Alexandria database"}, "ground_state": {"method": "r²SCAN", "program": "dft", "energy_above_hull_meV_per_atom": 64, "magnetic_order": "none"}, "notes_on_the_results": {"notes": ["The bands have a gap of 2.82 eV, against a gap of 2.82 eV without spin–orbit coupling.", "Within 0.3 eV of their top, the valence bands have maxima at Γ (one valley), at a point near k = (0.88, 0, −0.35) (2 valleys, 0.01 eV lower), at a point near k = (0.29, 0, 0.22) (2 valleys, 0.11 eV lower), at Γ (one valley, 0.26 eV lower) and further off at other points. Here k is in the reciprocal axes of the conventional cell. Valleys with a barrier of under 15 meV between them count as one.", "The highest power factor is sought among the dopings of 10¹⁷ to 10²¹ per cm³ that give the coefficient the carriers' own sign, and leave the Fermi level within 0.5 eV of the gap. At 600 and 900 K it is still rising at one of those limits.", "The remaining notes are on the crystal's structure and ground state.", "Another structure of this formula, one from the Materials Project in space group P2_1, lies 24 meV per atom below the crystal."]}, "run_times": {"this_property": ["r²SCAN+SOC single point with band energies, 4 runs (16 atoms, 72 k-points): from 9 s (bands at 72 k-points) to 25 s (bands at 144 k-points) on 16 vCPUs, summing to 80 s.", "BoltzTraP2, band interpolation and Boltzmann transport (16 atoms, 16 bands, 385 irreducible k-points): 10 s on 4 vCPUs (AMD EPYC).", "BoltzTraP2, band interpolation and search for valleys (16 atoms, 16 bands, 385 irreducible k-points): 4 s on 4 vCPUs (AMD EPYC).", "Together these used 22 vCPU-minutes."]}}